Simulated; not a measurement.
{"formula": "Cs3NaAg2P2", "space_group": "Pm", "property": "refractive index and optical absorption", "method": {"name": "r²SCAN+rVV10 by independent particles, moved to HSE06's gap, without excitons, local fields, phonons or spin–orbit coupling", "program": "dft", "known_error": "In our tests on 54 crystals with direct gaps over 1.2 eV, it missed the refractive index measured below the gap by 3% on average, while Abbe numbers were about a quarter too high, and absorption near the edge was often only half the measured."}, "notes": ["The onsets share the error of HSE06's gap. In our tests on 80 compounds of Cu or Ag, HSE06 missed the measured gap by 0.35 eV on average, and was usually too narrow.", "The remaining notes are on the crystal's structure and ground state.", "The gap in r²SCAN+rVV10 is typically 20 to 30% too narrow, by our tests."], "caution": "Some of these results are doubtful; see the notes after them.", "structure": {"cell": {"a": 6.539, "b": 5.967, "c": 6.761, "beta": 103.32}, "sites": [["Cs", "1a", 0, 0, 0], ["Cs", "1a", 0.3371, 0, 0.646], ["Cs", "1b", 0.6206, 0.5, 0.9242], ["Na", "1b", 0.3452, 0.5, 0.3338], ["Ag", "2c", 0.7935, 0.2456, 0.4381], ["P", "1a", 0.5398, 0, 0.2143], ["P", "1b", 0.056, 0.5, 0.6267]], "relaxed_in": "r²SCAN+rVV10", "starting_structure": "a calculated one from the Open Quantum Materials Database"}, "values": {"refractive_index_at_long_wavelengths": 2.61, "electronic_permittivity": 6.81, "refractive_index_at_589_nm": 3.34, "refractive_index_at_589_nm_by_polarisation": {"at 32° from a": 2.78, "at 46° from c": 3.44, "along b": 3.75}, "birefringence_at_long_wavelengths": 0.392, "birefringence_at_589_nm": 0.974, "abbe_number": null, "onset_of_direct_absorption_at_1_per_μm_eV": 1.68, "onset_above_band_gap_eV": 0.18, "onset_of_direct_absorption_at_10_per_μm_eV": 2.13, "direct_absorption_at_589_nm_per_μm": 8.6, "efficiency_of_an_ideal_solar_cell_0.5_μm_thick_by_direct_absorption_percent": 26.1}, "ground_state": {"method": "r²SCAN+rVV10", "program": "dft", "energy_above_hull_meV_per_atom": 54, "magnetic_order": "none"}, "notes_on_the_results": {"notes": ["Every transition is moved up by 0.37 eV, which makes the least direct gap 1.56 eV, as in HSE06. The band gap in HSE06 is 1.50 eV, and without phonons nothing is absorbed between the two.", "The transition across r²SCAN+rVV10's least direct gap, at Γ, is weak: its Kane energy 2|p|²/m is 0.12 eV, as a mean over polarisations. The first transition at that point whose mean Kane energy is 1 eV or more lies 0.20 eV higher.", "Some polarisation reaches 1 per μm at 1.62 eV, and at 1.83 eV all of them do, a spread of 0.21 eV. The first polarisation lies along b and the last perpendicular to the ab plane, 90° apart.", "Up to 9 eV, the mean ε₂, smoothed by 0.1 eV, has a peak of 8.5 at 3.0 eV.", "Light of 589 nm lies above the direct gap, so the index there is the real part of a complex one, which we haven't tested and which can change fast with the wavelength. The mean index rises by 0.1008 from 656 to 486 nm, for an Abbe number of 23.3, which doesn't count, since the crystal absorbs at or near those wavelengths.", "Sunlight (AM1.5G) offers 29.0 mA/cm² above the band gap of 1.50 eV, of which a film 500 nm thick on a mirror, with no reflection at its front, absorbs 23.7 by direct transitions. With only the radiative loss of a perfect absorber with that gap, a film's efficiency would be 26.1%."]}, "run_times": {"this_property": ["HSE06 single point with band energies (8 atoms, 64 k-points, bands at 1 k-point): 25 s on 16 vCPUs (Intel Xeon).", "r²SCAN+rVV10 single point with independent-particle optics (8 atoms, 72 k-points, 36-point k-mesh for the optics, 87 bands, k·p interpolation between the k-points): 60 s on 4 vCPUs (Intel Xeon).", "r²SCAN+rVV10 single point with independent-particle optics (8 atoms, 72 k-points, 1 k-point for the optics, 14 empty bands): 46 s on 4 vCPUs (Intel Xeon).", "Together these used 14 vCPU-minutes."]}}